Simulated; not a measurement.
{"formula": "Sr2FeRhO6", "space_group": "R-3", "property": "band gap", "method": {"name": "HSE06, without phonons or spin–orbit coupling", "program": "dft", "known_error": "In our tests on 44 magnetic insulators of 3d metals, HSE06 missed the measured gap, mostly an edge of absorption, by 0.7 eV on average, and was usually too wide."}, "notes": ["Those differ slightly, which adds to the error of any difference between the runs, and can by itself fail a check.", "The least direct gap is taken within one spin.", "HSE06's band edges were sought on its k-mesh, at points where the ground state's bands lie at or near their edges, and where its own levels pointed to a narrower gap. So a place that symmetry doesn't fix is usually taken from those bands, and is only rough.", "An atomic sphere holds only a third to three quarters of a 4d or 5d ion's spin.", "Coordinates of k are in the reciprocal axes of the conventional cell.", "The remaining notes are on the crystal's structure and ground state.", "r²SCAN+U can choose the wrong magnetic order, or give one to a crystal that really has none."], "caution": "Some of these results are doubtful; see the notes after them.", "values": {"band_gap_eV": 0.14, "gap_type": "indirect", "valence_top_at": "near k = (0.6, −0.2, 0.2)", "conduction_bottom_at": "Γ", "least_direct_gap_eV": 0.57, "least_direct_gap_at": "Γ", "sizes_of_the_largest_moments_within_atomic_spheres_μB": {"Fe": 3.97, "Rh": 1.09, "O": 0.23}}, "structure": {"cell": {"a": 5.559, "c": 13.509}, "sites": [["Sr", "6c", 0, 0, 0.25], ["Fe", "3a", 0, 0, 0], ["Rh", "3b", 0, 0, 0.5], ["O", "18f", 0.0034, 0.4672, 0.2494]], "relaxed_in": "r²SCAN+U (U = 2.5 eV on Fe)", "starting_structure": "a calculated one, made by putting other elements into a structure from the Materials Project or the Crystallography Open Database and relaxing it with the learned potential PET-OMat"}, "ground_state": {"method": "r²SCAN+U", "program": "dft", "energy_above_hull_meV_per_atom": 0, "band_gap_eV": 0.0, "magnetic_order": "ferromagnetic"}, "notes_on_the_results": {"notes": ["Both edges belong to the minority spin.", "HSE06's state is the lower of two that were found with the d or f orbitals filled differently, by 11 meV per atom.", "HSE06 can hold up moments and open a false gap in a compound of a 4d or 5d metal that is really a metal, as many ruthenates and molybdates are.", "The remaining notes are on the crystal's structure and ground state.", "The Rh ions lie on a symmetry axis and, by a rough count from the net moment, may have their d level partly filled. Uniform strains that split it led to no clearly lower state, but no run started from a Jahn–Teller distortion that alternates from ion to ion. So r²SCAN+U could have missed a gap that needs such a distortion, or an order of the orbitals or charges.", "The crystal comes out as a metal with its U, which suits insulators: a U favours moments, and an order of charges or orbitals that would open a gap can be missed.", "The ground state leaves out spin–orbit coupling, which is strong on Rh, and can change or remove the moments, and with them the order and any gap."]}, "run_times": {"this_property": ["HSE06 single point with band energies, 3 runs (10 atoms, 5×5×5 k-mesh, spin-polarised): from 3.7 min to 15 min (both of those: bands at 8 k-points) on 16 vCPUs (AMD EPYC), summing to 32 min.", "PBEsol+U single point, 2 runs (10 atoms, 3×3×3 k-mesh, spin-polarised): 5 to 10 s each on 4 vCPUs (AMD EPYC).", "PBEsol+U search for the lowest filling of the orbitals (10 atoms, 3×3×3 k-mesh, spin-polarised, light settings): 50 s on 4 vCPUs (AMD EPYC).", "PBEsol+U single point, 2 runs (10 atoms, 3×3×3 k-mesh, spin-polarised): 6 to 9 s each on 4 vCPUs (AMD EPYC).", "Together these used 8.7 vCPU-hours."]}}